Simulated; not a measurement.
{"formula": "YSnF7", "space_group": "P2_1", "property": "effective masses", "method": {"name": "r²SCAN without spin–orbit coupling or phonons, as the bare bands' conductivity masses, averaged over each edge's carriers at 300 K", "program": "The DFT code and BoltzTraP2 26.3.1", "known_error": "We have no test on bands as narrow as its holes', whose masses depend strongly on the functional, and whose real carriers often hop as small polarons, while in our tests the electrons' masses of 12 semiconductors were 8% off HSE06's."}, "notes": ["A carrier's mass is the harmonic mean over directions.", "The distance to the next band is the least at one k-point, among the states within 0.1 eV of the edge.", "Values are capped at 50 mₑ. A heavier mass is only rough, and the interpolation's noise can make it far too light.", "The remaining notes are on the crystal's structure and ground state.", "A real form can lie above another if it is made at high pressure or temperature. DFT can also misrank two forms, as r²SCAN puts rutile above anatase, and hcp Co above bcc.", "The gap of a halide in r²SCAN is typically 25 to 35% too narrow, by our tests."], "caution": "The crystal's structure or ground state is in some doubt; see the notes after the results.", "values": {"electron_mass_mₑ": 0.85, "electron_masses_by_direction_mₑ": {"at 3° from [10−1]": 0.79, "along b": 0.82, "at 15° from [101]": 0.95}, "electron_density_of_states_mass_mₑ": 0.82, "effective_density_of_conduction_states_at_300_K_per_cm3": 1.9e+19, "conduction_bottom_at": "Γ", "distance_to_the_next_conduction_band_eV": 0.82, "hole_mass_mₑ": 19, "hole_masses_by_direction_mₑ": {"along b": 6.7, "at 6° from c": "over 50", "at 6° from the normal to the bc plane": "over 50"}, "hole_density_of_states_mass_mₑ": 18, "effective_density_of_valence_states_at_300_K_per_cm3": 1.8e+21, "valence_top_at": "Γ", "distance_to_the_next_valence_band_eV": 0.0}, "structure": {"cell": {"a": 5.962, "b": 5.676, "c": 8.132, "beta": 102.7}, "sites": [["Y", "2a", 0.1565, 0, 0.1882], ["Sn", "2a", 0.3121, 0.0086, 0.7257], ["F", "2a", 0.0395, 0.7011, 0.0199], ["F", "2a", 0.0534, 0.7873, 0.7064], ["F", "2a", 0.1092, 0.2877, 0.7086], ["F", "2a", 0.2657, 0.0018, 0.4796], ["F", "2a", 0.3693, 0.0091, 0.9731], ["F", "2a", 0.4331, 0.7316, 0.2678], ["F", "2a", 0.4561, 0.2548, 0.2595]], "relaxed_in": "r²SCAN", "starting_structure": "a calculated one from the Alexandria database"}, "ground_state": {"method": "r²SCAN", "program": "dft", "energy_above_hull_meV_per_atom": 8, "magnetic_order": "none"}, "notes_on_the_results": {"notes": ["Holes, whose edge lies at Γ: 6.73 mₑ along b, 160 at 6° from c and 980 at 6° from the normal to the bc plane, with a harmonic mean of 19.2. Their density-of-states mass, with all bands and valleys, is 17.6 mₑ. At the edge's own wavevector, the next band lies 0.12 eV lower. Among the states within 0.1 eV of the edge, that vertical distance falls to zero.", "The remaining notes are on the crystal's structure and ground state.", "The crystal lies 8 meV per atom above another structure of this formula, one from the Materials Project in space group P2_1/c."]}, "run_times": {"this_property": ["r²SCAN single point with band energies, 5 runs (18 atoms, 36 k-points): from 13 s (bands at 63 k-points) to 47 s (bands at 320 k-points) on 16 vCPUs (AMD EPYC), summing to 2.1 min.", "r²SCAN single point with band energies (18 atoms, 36 k-points, bands at 1 k-point): 13 s on 4 vCPUs (AMD EPYC).", "BoltzTraP2, band interpolation and Boltzmann transport (18 atoms, 6 bands, 377 irreducible k-points): 5 s on 4 vCPUs (AMD EPYC).", "Together these used 35 vCPU-minutes."]}}